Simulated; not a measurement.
{"formula": "WS2", "space_group": "P6_3/mmc", "property": "spin–orbit splittings at the band edges", "method": {"name": "r²SCAN with spin–orbit coupling", "program": "dft", "known_error": "In our tests on 11 semiconductors with no atom heavier than tellurium, r²SCAN's split-off energies were typically 5% under the measured ones (in Carrier and Wei, arXiv:cond-mat/0403409), while its gaps are usually too narrow, and its spin splittings have had only one test against measurement (Sakano et al., arXiv:1205.3005)."}, "notes": ["The bands, and so the gap, were made self-consistent with spin–orbit coupling, with no atom moved.", "The crystal has an inversion, which with time reversal keeps every level twofold, so no band's spins are split.", "Coordinates of k are in the reciprocal axes of the conventional cell.", "The remaining notes are on the crystal's structure and ground state.", "The gap in r²SCAN+rVV10 is typically 20 to 30% too narrow, by our tests."], "values": {"r²SCAN_gap_without_the_coupling_eV": 1.15, "r²SCAN_gap_with_the_coupling_eV": 1.1, "valence_top_at": "Γ", "conduction_bottom_at": "near k = (0.17, 0.17, 0)", "valence_spin_splitting_meV": 0, "valence_spin_splitting_coefficient_α_eV_Å": 0, "conduction_spin_splitting_meV": 0, "conduction_spin_splitting_coefficient_α_eV_Å": 0}, "measured": ["The measured band gap is 1.4 eV, at room temperature, from an ionic-liquid-gated transistor's threshold voltages, on thin flakes, taken here to be of the form with space group P6_3/mmc (Braga et al., arXiv:1302.1360, 2013).", "The measured spin–orbit splitting of the valence-band top is 0.458 eV, at the K point, by angle-resolved photoemission, on a single crystal (Xia et al., arXiv:2009.04807, 2020).", "A measured gap includes the effects of vibrations and of spin–orbit coupling, which usually narrow it, and an optical one is lower again by the exciton's binding. Where the gap is indirect, a value that isn't said to be direct or indirect may be the lowest direct gap.", "Measured: band gap 1.4 eV (bulk, indirect).", "Measured: band gap 1.4 eV (indirect, bulk)."], "structure": {"cell": {"a": 3.17, "c": 12.492}, "sites": [["W", "2c", "1/3", "2/3", 0.25], ["S", "4f", "1/3", "2/3", 0.6249]], "relaxed_in": "r²SCAN+rVV10", "starting_structure": "a measured one from the Crystallography Open Database"}, "ground_state": {"method": "r²SCAN+rVV10", "program": "dft", "energy_above_hull_meV_per_atom": 0, "magnetic_order": "none"}, "notes_on_the_results": {"notes": ["Without the coupling, neither edge is a threefold level that lies clear of the other bands, so no split-off energy is given."]}, "run_times": {"this_property": ["r²SCAN single point, 2 runs (6 atoms): 3 s (98 k-points) and 3 s (432 k-points) on 4 vCPUs (AMD EPYC).", "r²SCAN single point with band energies, 3 runs (6 atoms, 98 k-points): from 2 s (bands at 21 k-points) to 6 s (bands at 79 k-points) on 4 vCPUs (AMD EPYC), summing to 11 s.", "r²SCAN+SOC single point with band energies (6 atoms, 98 k-points, with a search for the band edges): 21 s on 16 vCPUs (AMD EPYC).", "Together these used 6.7 vCPU-minutes."]}}